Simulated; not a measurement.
{"formula": "Cd3BeTe4", "space_group": "I-42m", "property": "surface energy and band edges", "of": {"face": "(0 0 1)", "termination": "half a plane of Cd, with 2 Te at 1.70 Å beneath it as cut"}, "method": {"name": "r²SCAN+rVV10 on a slab, with HSE06 for the band edges that are marked so", "program": "dft", "known_error": "In our tests on ten faces, ionisation energies were on average 0.4 eV off in HSE06 and 0.8 in r²SCAN, and up to 1.1 and 1.7 too low (MgO), and seven faces' affinities 0.3 and 0.4 eV off on average, and up to 0.9 and 1.2; the surface energy is untested."}, "notes": ["The cut leaves half of one plane on each side, and a face that ends in a whole plane can have very different values.", "The cut breaks 10.1 Cd–Te (2.81 Å) bonds per nm², for the two new faces together.", "The slab is bare and stoichiometric. A learned potential (PET-OMat) chose its cut and starting positions, from which r²SCAN+rVV10 relaxed it, with its middle held. A reconstruction may have been missed.", "The remaining notes are on the crystal's structure and ground state.", "The gap in r²SCAN+rVV10 is typically 20 to 30% too narrow, by our tests.", "With spin–orbit coupling a gap in r²SCAN+rVV10 is usually too narrow, so it needn't be nearer the real one than the gap without."], "caution": "Some of these results are doubtful; see the notes after them.", "values": {"surface_energy_J_per_m2": 0.54, "ionisation_energy_eV": 5.19, "electron_affinity_eV": 3.52, "ionisation_energy_hse06_eV": 5.38, "electron_affinity_hse06_eV": 3.31, "gap_at_face_eV": 1.68, "tensile_surface_stress_averaged_over_directions_N_per_m": 0.1, "outer_atoms_move_out_from_slab_middle_A": {"Cd": -1.37}}, "structure": {"cell": {"a": 6.305, "c": 12.496}, "sites": [["Cd", "2a", 0, 0, 0], ["Cd", "4d", 0, 0.5, 0.25], ["Be", "2b", 0, 0, 0.5], ["Te", "8i", 0.2248, 0.2248, 0.3857]], "relaxed_in": "r²SCAN+rVV10", "starting_structure": "a calculated one from the Alexandria database", "slab": {"atoms": 24, "thickness_A": 18.7, "surface_cell": {"a": 6.3, "b": 6.3, "gamma": 90.0}}}, "ground_state": {"method": "r²SCAN+rVV10", "program": "dft", "energy_above_hull_meV_per_atom": 15, "magnetic_order": "none"}, "notes_on_the_results": {"notes": ["Relaxing moves Cd atoms by up to 1.4 Å, so the values are of a face that has rearranged, and may no longer end as it was cut.", "The values leave out spin–orbit coupling, which takes the crystal's gap from 1.68 to 1.41 eV, and can move both band edges."]}, "run_times": {"this_property": ["The learned potential PET-OMat, first guess at the structure, which DFT may not use (8 atoms): 14 s on 4 vCPUs (AMD EPYC).", "The learned potential PET-OMat, screening and relaxations of candidate slabs, 3 runs (at most 128 atoms): from 45 s (1 face) to 4.7 min (13 faces) on 16 vCPUs, summing to 6.3 min.", "r²SCAN+rVV10 relaxation in a fixed cell, 6 runs (cell with vacuum): from 15 s (16 atoms, 9 k-points, 6 steps) to 66 s (64 atoms, 3 k-points, 5 steps) on 16 vCPUs (AMD EPYC), summing to 3.5 min.", "r²SCAN+rVV10 single point, 6 runs (cell with vacuum): from 19 s (24 atoms, 9 k-points) to 86 s (64 atoms, 8 k-points) on 16 vCPUs (AMD EPYC), summing to 3.6 min.", "r²SCAN+rVV10 single point, 7 runs: from 9 s (8 atoms, 54 k-points) to 39 s (40 atoms, 2 k-points, cell with vacuum) on 4 vCPUs (AMD EPYC), summing to 2.3 min.", "r²SCAN+rVV10 single point with band energies, 3 runs (cell with vacuum): from 33 s (24 atoms, 16 k-points, bands at 16 k-points) to 3.1 min (64 atoms, 8 k-points, bands at 14 k-points) on 16 vCPUs (AMD EPYC), summing to 5.1 min.", "r²SCAN+rVV10 single point with band energies, 2 runs (8 atoms, bands at 1 k-point): 6 s (32 k-points) and 8 s (75 k-points) on 4 vCPUs (AMD EPYC).", "HSE06 single point with band energies (8 atoms, 75 k-points, bands at 2 k-points): 30 s on 16 vCPUs (AMD EPYC).", "HSE06 single point (40 atoms, 2 k-points, cell with vacuum): 11 min on 32 vCPUs (AMD EPYC).", "HSE06 single point, 2 runs (4 k-points, cell with vacuum): 4.0 min (16 atoms) and 7.4 min (24 atoms) on 16 vCPUs (AMD EPYC).", "Together these used 14 vCPU-hours.", "These runs were for 3 cuts of its faces together."]}}